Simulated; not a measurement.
{"formula": "La2Rh4SnSb3", "space_group": "P-4m2", "property": "Mössbauer parameters", "of": {"nucleus": "119Sn"}, "method": {"name": "r²SCAN", "program": "dft", "known_error": "In our tests its isomer shifts missed 27 measured ones by 0.12 mm/s on average, and its splittings were typically a quarter off, and too large for tin(II)."}, "notes": ["The parameters are for atoms at rest. Velocities are for the γ ray of 23.87 keV. The splitting has the sign of eQVzz, for the excited level's tabulated quadrupole moment Q of −132 mb (Stone, IAEA, INDC(NDS)-0833, 2021).", "The hyperfine field rests on the calculated magnetic order, leaves out its orbital and dipolar parts, and isn't given as a value. At Sb in Pd₂MnSb it was 15% too large (Phys. Rev. C 13, OSTI 7362589).", "The isomer shift is against CaSnO₃ or SnO₂, from the density at the nucleus by a straight line that is fitted to the measured shifts of 27 sites. How well it ranks similar crystals hasn't been tested.", "Spin–orbit coupling is left out, which can move the gradients at and beside Sn and Sb. In our tests it moved some heavy elements' by next to nothing, and Bi's in Bi₂Se₃ by over half.", "The gradients are those of the magnetic state, whose order, uneven filling of the orbitals or slight distortion can give a site a gradient or an asymmetry that the structure's symmetry forbids.", "The remaining notes are on the crystal's structure and ground state.", "The magnetic orders were compared without spin–orbit coupling, which is strong on Rh, and can change which is lowest."], "caution": "The crystal's structure or ground state is in some doubt; see the notes after the results.", "values": {"sites": {"Sn": {"isomer_shift_mm_per_s": 1.67, "quadrupole_splitting_mm_per_s": 1.11, "Vzz_1e21_V_per_m2": -13.4, "asymmetry": 0, "Vzz_axis": "along c", "contact_hyperfine_field_T": null}}}, "structure": {"cell": {"a": 4.525, "c": 10.608}, "sites": [["La", "2g", 0, 0.5, 0.2482], ["Rh", "1a", 0, 0, 0], ["Rh", "1b", 0.5, 0.5, 0], ["Rh", "2g", 0, 0.5, 0.6261], ["Sn", "1c", 0.5, 0.5, 0.5], ["Sb", "1d", 0, 0, 0.5], ["Sb", "2g", 0, 0.5, 0.8694]], "relaxed_in": "r²SCAN", "starting_structure": "a calculated one from the Alexandria database"}, "ground_state": {"method": "r²SCAN", "program": "dft", "energy_above_hull_meV_per_atom": 0, "magnetic_order": "ferromagnetic", "kind_of_order_is_decided_in_this_method": false}, "notes_on_the_results": {"notes": ["At Sn the calculation gives a contact hyperfine field of −0.9 T, counted as positive along the crystal's net spin moment.", "By Löwdin's projections, Sn's valence shell holds 1.35 s and 2.75 p electrons, of which the p orbital along the axis of Vzz holds 1.05 electrons, and the two across it 0.85 each on average. These counts move charge from anions to cations, so they compare only between sites with like neighbours, and to about 0.03 electron. In our tests such counts followed large changes of a gradient, but not always those of about 10%. In a few test crystals an s electron was worth about +3.6 mm/s of shift, and a p electron −0.4.", "The remaining notes are on the crystal's structure and ground state.", "The magnetic order is undecided, since the lowest states are too close to rank with confidence. DFT often gives a metal weak moments that the real one lacks, so this one's may not be real."]}, "run_times": {"this_property": ["r²SCAN single point with electric field gradients, 2 runs (10 atoms, spin-polarised): 58 s (800 k-points) and 1.7 min (1,800 k-points) on 16 vCPUs (AMD EPYC).", "r²SCAN single point (10 atoms, 512 k-points, spin-polarised): 39 s on 16 vCPUs (AMD EPYC).", "Together these used 53 vCPU-minutes."]}}